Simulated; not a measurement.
{"formula": "Ba2FeTeO6", "space_group": "C2/m", "property": "relaxed structure and formation energy", "method": {"name": "r²SCAN+U (U = 2.5 eV on Fe)", "program": "dft", "known_error": "On oxides and halides with a U in our tests, it missed measured formation enthalpies by 0.03 eV per atom and volumes by 1% on average. Its competing phases and elements may have used one too. Put on one zero, their energies agreed within 0.13 meV per atom in nine of ten, but about one magnetic run in fifty ended in another state."}, "notes": ["A learned potential took the relaxation's first steps, and DFT finished it. No distortion of lower symmetry was looked for, except any that an order of spins or orbitals brings, so the crystal may be unstable against one.", "The values with spin–orbit coupling rest on a further run, with no atom moved and the spins started along c. All the others leave it out.", "The hull is built from a list of measured and predicted phases of these elements, in the same method. Most of those were relaxed by a learned potential and then loosely by DFT, which in a few left the potential's cell as it was.", "The energies of the metals with a U, and of O₂, F₂ and Cl₂, each have a shift that is fitted to measured formation enthalpies.", "A label such as Ba1 counts that element's sites, in the structure's order.", "The formation energy is relative to bcc Ba, Fe's fitted energy, trigonal Te and O₂'s fitted energy.", "Our list of phases has no other structure of this formula, so none was compared.", "Its gap is called direct or indirect in the zone of the magnetic cell, which is twice as large as the crystal's primitive cell and folds its bands.", "In our tests on oxides, the gap in r²SCAN with a U missed measured ones by 0.5 eV on average, and was about as often too wide as too narrow.", "r²SCAN+U can choose the wrong magnetic order, or give one to a crystal that really has none.", "With a U, an order of the d orbitals can distort a crystal far more than it really does."], "caution": "Some of these results are doubtful; see the notes after them.", "structure": {"cell": {"a": 10.162, "b": 5.891, "c": 10.12, "beta": 108.84}, "sites": [["Ba", "4i", 0.1277, 0, 0.386], ["Ba", "4i", 0.2867, 0, 0.8457], ["Fe", "4i", 0.4003, 0, 0.2103], ["Te", "2a", 0, 0, 0], ["Te", "2d", 0, 0.5, 0.5], ["O", "4i", 0.1833, 0, 0.1348], ["O", "4i", 0.3867, 0, 0.6218], ["O", "8j", 0.0557, 0.2316, 0.893], ["O", "8j", 0.1158, 0.2713, 0.6197]], "relaxed_in": "r²SCAN+U (U = 2.5 eV on Fe)", "before_relaxation": {"source": "a calculated one from the Alexandria database", "space_group": "R-3m", "cell": {"a": 5.958, "c": 28.986}, "sites": [["Ba", "6c", 0, 0, 0.1279], ["Ba", "6c", 0, 0, 0.2819], ["Fe", "6c", 0, 0, 0.404], ["Te", "3a", 0, 0, 0], ["Te", "3b", 0, 0, 0.5], ["O", "18h", 0.1531, 0.8469, 0.4598], ["O", "18h", 0.1535, 0.8465, 0.0395]]}}, "values": {"formation_energy_eV_per_atom": -2.26, "energy_above_hull_meV_per_atom": 37, "band_gap_eV": 1.93, "gap_is_direct": false, "least_direct_gap_eV": 2.03, "density_g_per_cm3": 6.42, "volume_Å3_per_atom": 14.33, "magnetic_order": "antiferromagnetic", "kind_of_order_is_decided_in_this_method": true, "net_moment_μB_per_formula_unit": 0.0, "formation_energy_with_spin_orbit_eV_per_atom": -2.253, "band_gap_with_spin_orbit_eV": 1.94, "dimensions_of_bonding": 3, "is_polar": false, "nearest_neighbours_Å": {"Te–O": 1.92, "Fe–O": 2.02, "Ba–O": 2.77}, "neighbours": {"Ba1": "12 O at 2.78 to 3.15 Å [BaO₁₂ anticuboctahedron]", "Ba2": "11 O at 2.77 to 3.06 Å [1 more O at 3.41 Å]", "Fe": "6 O at 2.02 to 2.28 Å [FeO₆ octahedron, uneven bonds, angles 73 to 103°]", "Te1 and Te2": "6 O at 1.92 to 1.94 Å [TeO₆ octahedron]", "O1": "1 Te at 1.92 Å, 1 Fe at 2.09 Å (Te–O–Fe 158°) and 3 Ba (1 at 2.78 and 2 at 2.96 Å)", "O2 and O4": "1 Te at 1.94 Å, 1 Fe at 2.23 to 2.28 Å (Te–O–Fe 82 to 83°) and 4 Ba at 2.77 to 2.95 Å", "O3": "1 Te at 1.94 Å, 1 Fe at 2.02 Å (Te–O–Fe 173°) and 4 Ba at 2.89 to 3.15 Å"}, "shortest_distances_of_other_pairs_Å": {"Ba–Fe": 3.41, "Ba–Ba": 3.99}, "lowest_mixture_of_other_formulas": [{"formula": "Ba3Fe2TeO9", "space_group": "P6_3mc", "share_of_atoms": 0.75, "formation_energy_eV_per_atom": -2.335, "structure_is_from": "the Materials Project"}, {"formula": "BaTeO3", "space_group": "P2_1/m", "share_of_atoms": 0.25, "formation_energy_eV_per_atom": -2.186, "structure_is_from": "the Materials Project"}], "energy_above_that_mixture_meV_per_atom": 37}, "notes_on_the_results": {"notes": ["The crystal's relaxation began in space group R-3m with 20 atoms in the primitive cell, and didn't keep that symmetry.", "Through its 12 O, Ba1 shares faces with 7 Ba, 3 Fe and 4 Te, and corners with 8 Ba and 3 Fe. Through its 11 O, Ba2 shares faces with 5 Ba, 3 Fe and 2 Te, edges with 2 Ba, 1 Fe and 1 Te, and corners with 8 Ba and 3 Te. Through its 6 O, Fe shares faces with 6 Ba and 1 Te, an edge with 1 Ba, and corners with 3 Ba and 3 Te. Through its 6 O, Te1 shares faces with 6 Ba, edges with 2 Ba, and corners with 6 Fe. Through its 6 O, Te2 shares faces with 6 Ba and 2 Fe, and corners with 6 Ba.", "Occupations of the d shells' natural orbitals, out of 1 for each spin, with U = 2.5 eV on Fe: Fe, majority 1.00 × 2, 0.99 × 3 and minority 0.98, 0.12, 0.10, 0.05 × 2.", "The electrons with a U may settle in several states, and this is the lowest that a search found in this cell. The orbitals with a U have less symmetry than the starting structure, and the atoms were free to follow."]}, "run_times": {"relaxation_and_ground_state": ["The learned potential PET-OMat, first guess at the structure, which DFT may not use (20 atoms): 8 s on 4 vCPUs (Intel Xeon).", "r²SCAN+U single point, 8 runs (20 atoms, 32 k-points): from 13 s (light settings) to 40 s (spin-polarised, light settings) on 4 vCPUs (AMD EPYC), summing to 3.5 min.", "r²SCAN+U single point, 15 runs (spin-polarised): from 10 s (40 atoms, 16 k-points, light settings) to 87 s (40 atoms, 96 k-points) on 16 vCPUs (AMD EPYC), summing to 6.2 min.", "r²SCAN+U search for the lowest filling of the orbitals, 2 runs (20 atoms, spin-polarised, light settings): 3.0 min (15 k-points) and 11 min (16 k-points) on 4 vCPUs (AMD EPYC).", "r²SCAN+U search for the lowest filling of the orbitals (40 atoms, 6 k-points, spin-polarised, light settings): 19 s on 16 vCPUs (AMD EPYC).", "r²SCAN+U relaxation, 2 runs (20 atoms, 32 k-points, spin-polarised): 25 s (7 steps) and 42 s (8 steps) on 16 vCPUs.", "r²SCAN+U single point with band energies, 3 runs (40 atoms, spin-polarised): from 30 s (12 k-points, bands at 12 k-points) to 93 s (96 k-points, bands at 74 k-points) on 16 vCPUs (AMD EPYC), summing to 3.2 min.", "r²SCAN+U+SOC single point with band energies (40 atoms, 12 k-points, bands at 12 k-points): 8.8 min on 16 vCPUs (AMD EPYC).", "Together these used 6.5 vCPU-hours."]}}